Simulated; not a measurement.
{"formula": "LaPtAs", "space_group": "P6_3/mmc", "property": "orbital make-up of the electronic states", "method": {"name": "r²SCAN, with Löwdin's projections of the states", "program": "our DFT code", "known_error": "In our tests on 61 crystals, our DFT code and VASP agreed within 0.05 eV on a centre and 1 point on a share nine times in ten, but another choice of orbitals often changes a share by 10 to 60% of itself, and typically moves a centre by 0.1 eV, or by 0.3 for an early metal's d and 0.7 for a metal's p."}, "notes": ["Our DFT code projects the states on free atoms' orbitals, made orthogonal by Löwdin's method, and our own script averages over energy, so counts and shares are approximate.", "A shell's centre is the mean energy of the middle 80% of its filled states, over all its element's atoms, and its marks are the means around their 10% and 90% points. Its count includes its share of the bonds, so a formally empty shell has one too.", "Energies are from the Fermi level, and states are counted down to −12 eV, or −17 for La 5d, As 4s and As 4p. A shell may have gaps between its marks, so its centre is a mean and needn't be a level. Weight in a distant band can pull a mark far out, and the centre too.", "Densities of states are of both spins, and are converged to about 5%, except beside narrow peaks and in dips. Those at the Fermi level are averaged over about 0.1 eV, so beside a steep edge they take in its tail.", "The rest of the states lies in shells that aren't named, such as most elements' outer s, or in no orbital, as between the atoms. Most metals' empty p shells aren't projected on, so their neighbours' counts and shares take in part of that weight.", "The d shell of La is wide enough to take in part of the neighbours' states, so its weight in the filled states and at the Fermi level can be too high.", "The f shell of La is empty in the free atom, so its count is mixed in from other states, and its weight in the filled states and at the Fermi level depends much on the projection.", "These states are calculated without spin–orbit coupling, which would split Pt 5d."], "structure": {"cell": {"a": 4.376, "c": 16.307}, "sites": [["La", "2a", 0, 0, 0], ["La", "2b", 0, 0, 0.25], ["Pt", "4f", "1/3", "2/3", 0.1289], ["As", "4f", "1/3", "2/3", 0.6214]], "relaxed_in": "r²SCAN", "starting_structure": "a calculated one from the Alexandria database"}, "values": {"filled_shells": {"La 5d": {"electrons_per_atom": 2.0, "centre_eV": -3.29, "lower_mark_eV": null, "upper_mark_eV": -0.9}, "La 4f": {"electrons_per_atom": 0.2, "centre_eV": -2.28, "lower_mark_eV": -5.0, "upper_mark_eV": -0.7}, "Pt 5d": {"electrons_per_atom": 9.0, "centre_eV": -3.67, "lower_mark_eV": -5.3, "upper_mark_eV": -1.9}, "As 4s": {"electrons_per_atom": 1.5, "centre_eV": -11.7, "lower_mark_eV": -12.0, "upper_mark_eV": -7.1}, "As 4p": {"electrons_per_atom": 3.7, "centre_eV": -3.65, "lower_mark_eV": -6.0, "upper_mark_eV": -1.1}}, "states_at_the_fermi_level_per_eV_per_atom": 0.21, "mean_states_per_eV_per_atom_in_ranges_from_the_fermi_level": {"−1.5 to 0 eV": 0.49, "−0.3 to 0 eV": 0.1, "0 to 0.3 eV": 0.43, "0 to 1.5 eV": 0.46}, "shares_at_the_fermi_level_percent": {"La 5d": 54, "As 4p": 14, "Pt 5d": 8, "La 4f": 5, "As 4s": 1, "the rest": 19}, "states_at_the_fermi_level_per_eV_per_atom_of_its_element": {"La 5d": 0.34, "La 4f": 0.033, "Pt 5d": 0.05, "As 4s": 0.004, "As 4p": 0.085}}, "ground_state": {"method": "r²SCAN", "program": "our DFT code", "energy_above_hull_meV_per_atom": 0, "magnetic_order": "none"}, "notes_on_the_results": {"notes": ["Part of La 5d lies far down, among the s bands, which pull its lower mark down to −8.4 eV, so that isn't given as a value.", "Within 1.5 eV of the Fermi level the density of states, per eV and atom and averaged over about 0.1 eV, is highest (1.10) at −1.40 eV. It stays above half of that from −2.23 to −0.88 eV, which reaches beyond those 1.5 eV. Within 1.5 eV of the Fermi level it is lowest (0.087) at −0.20 eV."]}, "run_times": {"this_property": ["Our DFT code, r²SCAN single point with density of states (12 atoms, 243 k-points, 1,156-point k-mesh for the density of states): 19 s on 16 vCPUs (AMD EPYC)."]}}